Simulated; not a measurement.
{"formula": "Pd2Ag2Al", "space_group": "I4/mmm", "property": "relaxed structure and formation energy", "method": {"name": "r²SCAN", "program": "dft", "known_error": "On alloys and other crystals with few anions or none in our tests, it missed measured formation enthalpies by 0.05 eV per atom and volumes by 1.5% on average. Its competing phases and elements may have used one too. Put on one zero, their energies agreed within 0.13 meV per atom in nine of ten, but about one magnetic run in fifty ended in another state."}, "notes": ["A learned potential took the relaxation's first steps, and DFT finished it. No distortion of lower symmetry was looked for, except any that an order of spins or orbitals brings, so the crystal may be unstable against one.", "The hull is built from a list of measured and predicted phases of these elements, in the same method. Most of those were relaxed by a learned potential and then loosely by DFT, which in a few left the potential's cell as it was.", "In our tests the cohesive energies of 22 transition metals missed by 0.4 eV per atom on average, and a compound carries its elements' errors in proportion.", "The states at the Fermi level are averaged over about 0.1 eV.", "The formation energy is relative to fcc Pd (ferromagnetic in r²SCAN, unlike the real metal; the moments lower it by about 10 meV per atom), fcc Ag and fcc Al.", "Our list of phases has no other structure of this formula, so none was compared."], "structure": {"cell": {"a": 2.913, "c": 18.276}, "sites": [["Pd", "4e", 0, 0, 0.4158], ["Ag", "4e", 0, 0, 0.1944], ["Al", "2a", 0, 0, 0]], "relaxed_in": "r²SCAN", "before_relaxation": {"source": "a calculated one from the Alexandria database", "space_group": "I4/mmm", "cell": {"a": 2.942, "c": 18.467}, "sites": [["Pd", "4e", 0, 0, 0.4163], ["Ag", "4e", 0, 0, 0.1941], ["Al", "2a", 0, 0, 0]]}}, "values": {"formation_energy_eV_per_atom": -0.498, "energy_above_hull_meV_per_atom": 0, "cohesive_energy_eV_per_atom": 4.0, "band_gap_eV": 0.0, "states_at_fermi_level_per_eV_per_atom": 0.23, "unenhanced_sommerfeld_coefficient_mJ_per_K2_per_mol_of_atoms": 0.55, "density_g_per_cm3": 9.76, "volume_Å3_per_atom": 15.51, "magnetic_order": "none", "dimensions_of_bonding": 3, "is_polar": false, "nearest_neighbours_Å": {"Pd–Al": 2.57, "Pd–Ag": 2.88}, "neighbours": {"Pd": "4 Al at 2.57 Å, 4 Ag at 2.88 Å and 5 Pd (4 at 2.91 and 1 at 3.08 Å)", "Ag": "4 Pd at 2.88 Å and 8 Ag (4 at 2.89 and 4 at 2.91 Å) [cuboctahedron]", "Al": "8 Pd at 2.57 Å and 4 Al at 2.91 Å [distorted cuboctahedron]"}, "shortest_distances_of_other_pairs_Å": {"Ag–Al": 3.55}, "lowest_mixture_of_other_formulas": [{"formula": "Pd2Al", "space_group": "Pnma", "share_of_atoms": 0.6, "formation_energy_eV_per_atom": -0.828, "structure_is_from": "the Materials Project"}, {"formula": "Ag", "share_of_atoms": 0.4}], "energy_above_that_mixture_meV_per_atom": -1}, "notes_on_the_results": {"notes": ["The relaxed crystal is itself among the listed phases, one from Alexandria.", "No lower state came from starting with parallel spins."]}, "run_times": {"relaxation_and_ground_state": ["The learned potential PET-MAD, first guess at the structure, which DFT may not use (5 atoms): 10 s on 4 vCPUs (Intel Xeon).", "r²SCAN single point, 5 runs (5 atoms): from 7 s (400 k-points, light settings) to 12 s (1,152 k-points) on 4 vCPUs (AMD EPYC), summing to 47 s.", "r²SCAN relaxation, 2 runs (5 atoms): 14 s (484 k-points, 7 steps) and 22 s (1,152 k-points, 6 steps) on 4 vCPUs (AMD EPYC).", "r²SCAN single point with band energies (5 atoms, 675 k-points, bands at 292 k-points): 16 s on 4 vCPUs (AMD EPYC).", "Together these used 7.3 vCPU-minutes."]}}